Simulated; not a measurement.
{"formula": "PbTe", "space_group": "P6_3/mmc", "property": "band gap", "method": {"name": "HSE06, without phonons or spin–orbit coupling, but for the values that name the coupling", "program": "dft", "known_error": "In our tests on 27 semiconductors to which it gave under 1 eV, HSE06 missed the measured gap by 0.2 eV on average."}, "notes": ["The change that spin–orbit coupling makes to the gap is from HSE06 made self-consistent with it.", "In our tests on 16 gaps under 4 eV, HSE06 with the coupling was 0.2 eV narrower than measured on average, and it can be 1 eV narrower in an ionic crystal."], "caution": "Some of these results are doubtful; see the notes after them.", "structure": {"cell": {"a": 4.503, "c": 7.903}, "sites": [["Pb", "2a", 0, 0, 0], ["Te", "2c", "1/3", "2/3", 0.25]], "relaxed_in": "r²SCAN+rVV10", "starting_structure": "a calculated one from the Materials Project"}, "values": {"band_gap_eV": 0.41, "gap_type": "indirect", "valence_top_at": "K", "conduction_bottom_at": "Γ", "least_direct_gap_eV": 0.46, "least_direct_gap_at": "Γ", "band_gap_with_spin_orbit_eV": 0.0}, "measured": ["Measured on PbTe (phase not stated): band gap 0.31 eV (300 K, at L point).", "Measured on PbTe (phase not stated): band gap 0.31 eV (298 K, direct, at L point).", "Measured on PbTe (Fm-3m): band gap 0.29 eV (powder, diffuse reflectance).", "Measured on PbTe (rocksalt, Fm-3m): smallest direct gap 0.32 eV (300 K, direct)."], "ground_state": {"method": "r²SCAN+rVV10", "program": "dft", "energy_above_hull_meV_per_atom": 44, "band_gap_eV": 0.34, "band_gap_with_spin_orbit_eV": 0.0, "magnetic_order": "none"}, "notes_on_the_results": {"notes": ["With the coupling, any gap is under 0.05 eV.", "The remaining notes are on the crystal's structure and ground state.", "The crystal lies 44 meV per atom above another structure of this formula, a measured one (COD 9011358) in space group Fm-3m."]}, "run_times": {"this_property": ["HSE06 single point (4 atoms, 144 k-points): 11 s on 16 vCPUs (AMD EPYC).", "HSE06+SOC single point (4 atoms, 144 k-points): 69 s on 16 vCPUs (AMD EPYC).", "Together these used 21 vCPU-minutes."]}}